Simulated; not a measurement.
{"title": "Ag dissolved in HfC", "series": ["Ag in conducting carbides, between the sites", "Ag in conducting carbides, on a metal's site", "Ag in conducting carbides, on a non-metal's site", "Guests in HfC, between the sites", "Guests in HfC, on the C site", "Guests in HfC, on the Hf site"], "method": "Plane-wave PAW DFT in our DFT code, in a neutral periodic cell of the ideal crystal, of fixed size, at 0 K, with no zero-point energy or spin–orbit coupling. The learned potential PET-OMat-S 1.0 proposed starting structures, and gives none of the values. r²SCAN relaxed them with quicker settings: a 2×2×2 k-mesh, a smearing of 0.2 eV, coarser grids, larger cores for a host's late metals, and plane waves that fade out around 390 eV. r²SCAN's energies are single points at those structures, on a 5×5×5 mesh (interpolated from a coarser one) with that cutoff at 450 eV and a search for lower electronic and magnetic states, and are extrapolated from a smearing of 0.1 eV to none. PBEsol, RPBE and optB86b-vdW gave single points on the coarse mesh, with spin only where r²SCAN has moments and with those structures stretched to each one's own lattice, and take r²SCAN's correction for the mesh.", "definitions": "A solution energy is that of putting one guest atom in the crystal, and is positive where that costs energy. The guest comes from face-centred cubic Ag. A removed host atom goes to a reservoir at either of two limits. Each is where the host meets that pure element (hexagonal close-packed Hf; diamond) or, if that comes first, where the other element's vacancies cost nothing. Each method has its own limits, which are named as in r²SCAN. These are outer bounds, which ignore antisites, the host's other compounds and any that the guest would form. A relaxation volume is by how much the defect would swell a free crystal, from the cell's pressure. The strain energy is roughly what that swelling would take off the solution energy, and hasn't been taken off. A route's highest saddle includes the making of any vacancy, and so is its activation energy in equilibrium, along its easiest direction. Routes and sites that aren't listed aren't compared, and may be lower.", "known_errors": "These solution energies haven't been checked against measurements. Interstitials' barriers in compounds haven't been checked against measurements. In compounds, activation energies were on average 51% off the measured ones, and 9 of 10 were too high. That misses our mark for the values. In tests, a final mesh 1.6 times as dense moved 9 solution energies by 0.03 eV on average (0.9% of their size, and 0.06 eV at most). Cells of twice the size moved 15 solution energies by 0.05 eV on average (1.4% of their size, and 0.19 eV at most). VASP in our DFT code's place moved 9 solution energies by 0.01 eV on average (0.3% of their size, and 0.03 eV at most).", "doubts": ["Some of these results are doubtful; see the notes after them."], "host": {"name": "HfC", "structure": "rock salt", "space_group": "Fm-3m (225)", "r²SCAN lattice constants, Å": [4.641, 4.641, 4.641], "r²SCAN bulk modulus, GPa": 245, "supercell": "128 sites, at least 13.13 Å from their images", "formation energy, eV per atom": {"r²SCAN": -1.14, "PBEsol": -1.0, "RPBE": -0.97, "optB86b-vdW": -1.05}, "r²SCAN mean Bader charges, e": {"Hf": 2.07, "C": -2.07}, "r²SCAN chemical potentials, in eV from the pure elements'": {"Hf-rich (where C vacancies cost nothing)": {"Hf": -0.84, "C": -1.44}, "C-rich": {"Hf": -2.28, "C": 0.0}}}, "sites": {"on the Hf site": {"solution energy, eV": {"against pure Hf": {"r²SCAN": 7.78, "PBEsol": 7.51, "RPBE": 7.33, "optB86b-vdW": 7.47}, "Hf-rich (where C vacancies cost nothing)": {"r²SCAN": 6.95, "PBEsol": 6.72, "RPBE": 6.51, "optB86b-vdW": 6.79}, "C-rich": {"r²SCAN": 5.5, "PBEsol": 5.51, "RPBE": 5.39, "optB86b-vdW": 5.37}}, "agreement": "r²SCAN, PBEsol, RPBE and optB86b-vdW put its value against pure Hf from 7.33 to 7.78 eV, a spread of 6% of r²SCAN's value.", "in r²SCAN": {"guest's nearest atoms' distances, Å": {"C": [2.39, 2.39, 2.39, 2.39, 2.39, 2.39]}, "guest's Bader charge, e": 0.51, "guest's Bader volume, Å³": 14.2, "guest's moment, μB": 0.0, "relaxation volume, Å³": 0.5, "those distances in the perfect crystal, Å": {"C": [2.32, 2.32, 2.32, 2.32, 2.32, 2.32]}, "guest's distance from the site, Å": 0.0, "largest move of a host atom, Å": 0.07, "strain energy of the fixed cell, eV": 0.0, "atoms around the guest (x y z from it, Å)": "C 0.00 0.00 -2.39; C -2.39 0.00 0.00; C 0.00 -2.39 0.00; C 0.00 0.00 2.39; C 0.00 2.39 0.00; C 2.39 0.00 0.00; Hf -2.31 0.00 2.31; Hf -2.31 2.31 0.00; Hf 0.00 2.31 -2.31; Hf 0.00 -2.31 2.31; Hf -2.31 -2.31 0.00; Hf -2.31 0.00 -2.31; Hf 2.31 0.00 -2.31; Hf 2.31 -2.31 0.00; Hf 0.00 -2.31 -2.31; Hf 2.31 0.00 2.31; Hf 2.31 2.31 0.00; Hf 0.00 2.31 2.31"}}, "on the C site": {"solution energy, eV": {"against pure C": {"r²SCAN": 5.29, "PBEsol": 5.04, "RPBE": 5.03, "optB86b-vdW": 5.09}, "Hf-rich (where C vacancies cost nothing)": {"r²SCAN": 3.85, "PBEsol": 3.82, "RPBE": 3.91, "optB86b-vdW": 3.67}, "C-rich": {"r²SCAN": 5.29, "PBEsol": 5.04, "RPBE": 5.03, "optB86b-vdW": 5.09}}, "agreement": "r²SCAN, PBEsol, RPBE and optB86b-vdW put its value against pure C from 5.03 to 5.29 eV, a spread of 5% of r²SCAN's value.", "in r²SCAN": {"guest's nearest atoms' distances, Å": {"Hf": [2.57, 2.57, 2.57, 2.57, 2.57, 2.57], "C": [3.28, 3.28, 3.28, 3.28, 3.28, 3.28, 3.28, 3.28, 3.28, 3.28, 3.28, 3.28]}, "guest's Bader charge, e": -0.87, "guest's Bader volume, Å³": 18.3, "guest's moment, μB": 0.0, "relaxation volume, Å³": 16.0, "those distances in the perfect crystal, Å": {"Hf": [2.32, 2.32, 2.32, 2.32, 2.32, 2.32]}, "guest's distance from the site, Å": 0.0, "largest move of a host atom, Å": 0.25, "strain energy of the fixed cell, eV": 0.12, "atoms around the guest (x y z from it, Å)": "Hf -2.57 0.00 0.00; Hf 0.00 2.57 0.00; Hf 0.00 0.00 -2.57; Hf 0.00 -2.57 0.00; Hf 0.00 0.00 2.57; Hf 2.57 0.00 0.00; C -2.32 0.00 -2.32; C -2.32 -2.32 0.00; C 0.00 2.32 2.32; C 0.00 -2.32 -2.32; C 2.32 2.32 0.00; C 2.32 0.00 2.32; C -2.32 2.32 0.00; C -2.32 0.00 2.32; C 0.00 -2.32 2.32; C 0.00 2.32 -2.32; C 2.32 0.00 -2.32; C 2.32 -2.32 0.00"}}, "added, as an interstitial": {"solution energy, eV": {"r²SCAN": 8.53, "PBEsol": 8.08, "RPBE": 8.15, "optB86b-vdW": 8.29}, "agreement": "r²SCAN, PBEsol, RPBE and optB86b-vdW put it from 8.08 to 8.53 eV, a spread of 5% of r²SCAN's value.", "in r²SCAN": {"form": "The guest is on a site of C, 0.16 Å from its centre. Empty or shared site: C (3.1 Å from the guest). An atom of C (2.5 Å from the guest) lies off the sites, 1.26 Å from an atom of C. An atom of C (3.5 Å from the guest) lies off the sites, 1.26 Å from an atom of C.", "guest's nearest atoms' distances, Å": {"C": [2.5, 3.21, 3.21, 3.22, 3.23], "Hf": [2.55, 2.57, 2.57, 2.58, 2.63, 2.65]}, "guest's Bader charge, e": -0.77, "guest's Bader volume, Å³": 17.9, "guest's moment, μB": 0.0, "relaxation volume, Å³": 26.8, "atoms around the guest (x y z from it, Å)": "C 0.00 -2.00 -1.49; Hf 0.00 0.19 -2.54; Hf -2.56 0.12 0.13; Hf 2.56 0.12 0.13; Hf 0.00 -2.54 0.46; Hf 0.00 2.63 0.12; Hf 0.00 0.12 2.65; C -2.31 0.11 -2.22; C 2.31 0.11 -2.22; C -2.33 -2.22 0.16; C 2.34 -2.22 0.15; C 0.00 2.43 -2.24; C 2.32 2.43 0.10; C -2.33 2.43 0.11; C 2.32 0.11 2.43; C -2.33 0.12 2.44; C 0.00 -2.20 2.58; C 0.00 2.43 2.42; C 0.00 -2.17 -2.75", "strain energy of the fixed cell, eV": 0.34}}}, "compared": {"Hf-rich (where C vacancies cost nothing)": {"lowest of these sites": {"r²SCAN": "C site", "PBEsol": "C site", "RPBE": "C site", "optB86b-vdW": "C site"}, "each route's highest saddle over the guest on its lowest site, or in a pair with a vacancy where that lies lower, eV": {"as an interstitial": {"r²SCAN": 7.24, "PBEsol": 7.27, "RPBE": 6.91, "optB86b-vdW": 7.36}, "by Hf vacancies": {"r²SCAN": 14.85, "PBEsol": 14.65, "RPBE": 13.27, "optB86b-vdW": 14.99}, "by C vacancies": {"r²SCAN": 3.92, "PBEsol": 3.68, "RPBE": 3.57, "optB86b-vdW": 3.79}}, "such a pair's depth under the lowest site, with its vacancy paid for and with no clusters, eV": {"on C sites": {"r²SCAN": 0.15, "PBEsol": 0.17, "RPBE": 0.16, "optB86b-vdW": 0.16}}, "lowest of these routes": {"r²SCAN": "by C vacancies", "PBEsol": "by C vacancies", "RPBE": "by C vacancies", "optB86b-vdW": "by C vacancies"}}, "C-rich": {"lowest of these sites": {"r²SCAN": "C site", "PBEsol": "C site", "RPBE": "C site", "optB86b-vdW": "C site"}, "each route's highest saddle over the guest on its lowest site, eV": {"as an interstitial": {"r²SCAN": 5.64, "PBEsol": 5.88, "RPBE": 5.63, "optB86b-vdW": 5.78}, "by Hf vacancies": {"r²SCAN": 10.37, "PBEsol": 10.83, "RPBE": 9.75, "optB86b-vdW": 10.58}, "by C vacancies": {"r²SCAN": 5.21, "PBEsol": 4.73, "RPBE": 4.53, "optB86b-vdW": 5.04}}, "lowest of these routes": {"r²SCAN": "by C vacancies", "PBEsol": "by C vacancies", "RPBE": "by C vacancies", "optB86b-vdW": "by C vacancies"}}}, "notes_on_the_results": {"doubts": ["The route by Hf vacancies has doubts, which its own record lists."]}, "run_times": ["r²SCAN relaxation of the perfect supercell, in our DFT code (128 atoms): 133 s on 16 vCPUs (AMD EPYC).", "r²SCAN single points at the full cutoff, on the fine mesh with a search for lower electronic states, and on the coarse mesh, in our DFT code, 7 runs (128 to 129 atoms): 469 to 2,224 s each on 32 vCPUs (AMD EPYC, Intel Xeon).", "single points in PBEsol, RPBE, optB86b-vdW, in our DFT code, 4 runs (128 to 129 atoms): 237 to 1,927 s each on 8 vCPUs (AMD EPYC, Intel Xeon).", "relaxations of a reference crystal or molecule in each functional, in our DFT code, 8 runs (1 to 8 atoms): 5 to 24 s each on 8 vCPUs (AMD EPYC, Intel Xeon).", "a search for single sites' forms with the learned potential PET-OMat-S 1.0, which only proposes structures, 2 runs (128 atoms): 58 s each on 4 vCPUs (Intel Xeon).", "r²SCAN relaxations of one site, in our DFT code, 2 runs (128 atoms): 129 to 239 s each on 8 vCPUs (AMD EPYC).", "a search for forms and paths with the learned potential PET-OMat-S 1.0, which only proposes structures (129 atoms): 947 s on 8 vCPUs (AMD EPYC).", "a stretch of the search for the lowest path, which is many r²SCAN relaxations and elastic bands, in our DFT code (129 atoms): 2,385 s on 16 vCPUs (AMD EPYC).", "single points in HSE06, in our DFT code (129 atoms): 74 s on one H100."]}